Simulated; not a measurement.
{"formula": "LaScO3", "space_group": "Pnma", "property": "point defect", "of": {"defect": "Zr on La's site"}, "method": {"name": "HSE06 supercell at one k-point, with the atoms held where r²SCAN left them after a search in PBEsol, and corrected for its size", "program": "VASP 6.6.1, with our DFT code for the band gap and the permittivities, and pydefect 0.10.1 for the correction", "known_error": "Twenty donors' levels were 0.13 eV from measured ones on average, but the eight deeper than 0.1 eV were 0.3 off and the worst 1.2."}, "notes": ["Charges from +1 to −1 were calculated, in a supercell of 80 atoms whose images lie 11.4 Å apart. There, at one mean-value k-point, away from Γ, VASP relaxed nine defect structures with PBEsol, and then, with r²SCAN, the best at each charge that the defect held. A relaxation stops, often at its first step in the second functional, once it is predicted to gain under 4 meV more in the first or 8 meV in the second, and that gain is counted. One that runs out of steps may have up to 50 meV left. The size correction (after Kumagai and Oba) uses a static permittivity of 29 to 31 by axis.", "The remaining notes are on the crystal's structure and ground state.", "The gap in r²SCAN is typically 20 to 30% too narrow, by our tests."], "caution": "Some of these results are doubtful; see the notes after them.", "structure": {"cell": {"a": 5.796, "b": 8.097, "c": 5.678}, "sites": [["La", "4c", 0.0438, 0.25, 0.4891], ["Sc", "4a", 0, 0, 0], ["O", "4c", 0.4679, 0.25, 0.598], ["O", "8d", 0.2042, 0.5522, 0.7043]], "relaxed_in": "r²SCAN", "starting_structure": "a measured one from the Crystallography Open Database"}, "values": {"host_band_gap_eV": 5.85, "stable_charges": [1, 0, -1], "transition_levels": [{"charges": "+1/0", "above_valence_band_eV": 5.03, "below_conduction_band_eV": 0.82}, {"charges": "0/-1", "above_valence_band_eV": 5.64, "below_conduction_band_eV": 0.21}]}, "ground_state": {"method": "r²SCAN", "program": "our DFT code", "energy_above_hull_meV_per_atom": 0, "magnetic_order": "none"}, "notes_on_the_results": {"notes": ["VASP then ran HSE06 on three of the defect's structures and on the perfect cell, with the atoms held. Those are the states that were stable in r²SCAN or might become so, and the hybrid hasn't tested any other charge. The valence-band top is the perfect cell's highest level, moved by r²SCAN's step from its k-point to the true top, and the gap of 5.8 eV is HSE06's by our DFT code.", "As the Fermi level rises through the gap, the defect's charge goes from +1 to 0, then −1. (+1/0) lies 5.03 eV above the valence-band top and 0.82 eV below the conduction-band bottom. (0/−1) lies 5.64 eV above the valence-band top and 0.21 eV below the conduction-band bottom.", "Counting from the valence-band top, the study from r²SCAN's energies, in the same gap, has (+1/0) at 5.00 eV; (0/−1) at 5.40 eV.", "At a charge of +1, it has 8 O at 2.10 to 3.07 Å, where La had 8 O at 2.39 to 2.89 Å. At a charge of 0, with one unpaired electron and 85% of the atoms' spin on one Zr, it has 6 O at 2.11 to 2.61 Å, where La had 8 O at 2.39 to 2.89 Å (of which 2 O are now 3.31 to 3.37 Å away), and lies 0.4 Å off the site. At a charge of −1, it has 5 O at 2.10 to 2.61 Å, where La had 8 O at 2.39 to 2.89 Å (of which 3 O are now 2.76 to 3.51 Å away), and lies 0.6 Å off the site.", "Where Zr has a partly filled d or f shell, its levels are less sure, since its structures and spins are r²SCAN's, and a hybrid too can misplace such a shell. Much of the conduction-band bottom lies on La, whose 4f levels r²SCAN misplaces, so the defect's levels are less sure than usual.", "Places off the site weren't searched at a charge of +1, and so small an ion may lie lower at one. Only the nearest neighbours are listed, so longer bonds may be left out.", "HSE06 often makes so wide a gap too narrow, by a few tenths of an eV or, in the widest, by over 2 eV, so levels may lie further from one edge or both than is given, and one just inside the true gap may be missed."]}, "run_times": {"this_property": ["Our DFT code, r²SCAN single point (20 atoms, 36 k-points): 10 s on 4 vCPUs (AMD EPYC).", "Our DFT code, HSE06 single point with band energies (20 atoms, 24 k-points, bands at 4 k-points): 71 s on 16 vCPUs (AMD EPYC).", "Our DFT code, r²SCAN single point with band energies (20 atoms, 90 k-points, bands at 4 k-points): 12 s on 4 vCPUs (AMD EPYC).", "Our DFT code, r²SCAN DFPT Γ-point phonons, permittivity and Born charges with their ground state (20 atoms, 36 k-points, further k-points of its own for the field's response): 31 s on 16 vCPUs (AMD EPYC).", "pydefect, finite-size charge corrections, 10 runs: 2 s each on 4 vCPUs, summing to 20 s.", "Its runs, timed or not, include those on the perfect crystal, and the semilocal search for the defect's structures."]}}